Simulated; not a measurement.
{"formula": "NaAlSi", "space_group": "P4/nmm", "property": "Seebeck coefficient against doping and temperature", "of": {"carriers": "electrons"}, "method": {"name": "Boltzmann equation at a constant relaxation time, on r²SCAN's bands with spin–orbit coupling", "program": "The DFT code and BoltzTraP2 26.3.1", "known_error": "In our tests on six undoped semimetals at 300 K, it had the wrong sign in four, and missed the measured coefficients by 9 to 177 μV/K. In later tests with the DFT code on ScAs and WSi₂, whose bands overlap by over 1 eV, it had the right signs, and missed their small coefficients by up to 7 μV/K. Our only test on a doped crystal whose bands overlap by over 0.1 eV in r²SCAN was Cu₃SbSe₄, which is really a semiconductor, and there it missed measured coefficients by up to 340 μV/K."}, "notes": ["BoltzTraP2 interpolated the bands from 590 k-points that symmetry leaves distinct, and misses further points near the edges by about 4 meV.", "Each mass is that of one parabolic band with as many electrons and the same conductivity or Seebeck coefficient. Those are of the electrons alone, and count the undoped crystal's own among them.", "While one sign of carrier conducts, the coefficient depends on how the relaxation time changes with energy, and not on its length. The second set of values has scattering in proportion to the density of states, which in doped crystals missed measurements by more, nearly always falling short, and sometimes had the wrong sign. Among undoped semimetals it had the measured sign in CoSi, NbP, NbAs, TaAs and ScAs, but on r²SCAN's bands not in Fe₂VAl.", "Doping only moves the Fermi level in the static crystal's bands, which is crude at 10²¹ per cm³. Phonon drag and polarons are left out, and whether the crystal can be so doped or so heated isn't calculated."], "caution": "Some of these results are doubtful; see the notes after them.", "values": {"net_doping_per_cm3": [1e+18, 1e+19, 1e+20, 1e+21], "seebeck_coefficient_microvolt_per_K": {"300 K": [42, 41, 36, -21], "600 K": [55, 54, 48, -44], "900 K": [55, 54, 47, -60]}, "seebeck_coefficient_with_scattering_by_density_of_states_microvolt_per_K": {"300 K": [-40, -41, -58, 23], "600 K": [-55, -55, -60, 19], "900 K": [-42, -42, -43, 9]}, "seebeck_coefficient_by_axis_microvolt_per_K": {"a": {"300 K": [41, 41, 36, -20], "600 K": [54, 54, 47, -42], "900 K": [55, 54, 47, -57]}, "c": {"300 K": [49, 51, 65, -98], "600 K": [68, 68, 75, -171], "900 K": [33, 33, 22, -208]}}, "conductivity_over_relaxation_time_1e18_per_ohm_m_s": {"300 K": [52, 52, 48, 67], "600 K": [56, 56, 52, 68], "900 K": [61, 61, 58, 71]}, "conductivity_over_relaxation_time_by_axis_1e18_per_ohm_m_s": {"a": {"300 K": [77, 77, 71, 99], "600 K": [83, 83, 78, 100], "900 K": [91, 90, 86, 100]}, "c": {"300 K": [2.2, 2.2, 1.9, 2.4], "600 K": [1.7, 1.7, 1.5, 3.4], "900 K": [1.7, 1.7, 1.6, 4.6]}}, "undoped_seebeck_coefficient_microvolt_per_K": {"300 K": 42, "600 K": 55, "900 K": 55}, "undoped_seebeck_coefficient_with_scattering_by_density_of_states_microvolt_per_K": {"300 K": -40, "600 K": -55, "900 K": -42}, "undoped_seebeck_coefficient_by_axis_microvolt_per_K": {"a": {"300 K": 41, "600 K": 54, "900 K": 55}, "c": {"300 K": 49, "600 K": 68, "900 K": 33}}, "undoped_conductivity_over_relaxation_time_1e18_per_ohm_m_s": {"300 K": 52, "600 K": 56, "900 K": 61}, "undoped_conductivity_over_relaxation_time_by_axis_1e18_per_ohm_m_s": {"a": {"300 K": 77, "600 K": 83, "900 K": 91}, "c": {"300 K": 2.2, "600 K": 1.7, "900 K": 1.7}}, "undoped_carriers_of_each_sign_per_cm3": {"300 K": 2.2e+20, "600 K": 2.7e+20, "900 K": 3.3e+20}, "fermi_level_above_the_conduction_band_bottom_eV": {"300 K": [0.12, 0.12, 0.13, 0.49], "600 K": [0.14, 0.14, 0.16, 0.47], "900 K": [0.16, 0.16, 0.18, 0.45]}, "conductivity_mass_in_electron_masses": {"300 K": [0.23, 0.23, 0.24, 0.42], "600 K": [0.27, 0.27, 0.28, 0.41], "900 K": [0.31, 0.31, 0.32, 0.41]}, "seebeck_mass_in_electron_masses": {"300 K": [0.53, 0.53, 0.49, 0.71], "600 K": [0.5, 0.49, 0.47, 0.75], "900 K": [0.49, 0.49, 0.48, 0.78]}, "highest_power_factor_over_relaxation_time_1e10_W_per_m_K2_s": {"300 K": 3.0, "600 K": 13, "900 K": 26}, "doping_at_that_power_factor_per_cm3": {"300 K": 1e+21, "600 K": 1e+21, "900 K": 1e+21}, "seebeck_coefficient_at_that_power_factor_microvolt_per_K": {"300 K": -21, "600 K": -44, "900 K": -60}, "overlap_of_these_bands_eV": 0.19}, "structure": {"origin_choice": 2, "cell": {"a": 4.107, "c": 7.325}, "sites": [["Na", "2c", 0.25, 0.25, 0.3628], ["Al", "2a", 0.75, 0.25, 0], ["Si", "2c", 0.25, 0.25, 0.7918]], "relaxed_in": "r²SCAN", "starting_structure": "a measured one from the Crystallography Open Database"}, "ground_state": {"method": "r²SCAN", "program": "dft", "energy_above_hull_meV_per_atom": 0, "magnetic_order": "none"}, "notes_on_the_results": {"notes": ["The undoped crystal's own electrons and holes change the coefficient by 10 μV/K or more up to 10²⁰ per cm³ at 300 K, up to 10²⁰ at 600 K and up to 10²⁰ at 900 K, and the second set's often at heavier doping and lower temperature too. Those values, of which some even have their sign reversed, hang on the overlap, and on giving electrons and holes the same relaxation time. r²SCAN can close a real gap. HSE06 gives these bands no gap.", "The bands have an overlap of 0.19 eV, against an overlap of 0.21 eV without spin–orbit coupling. A narrow gap or an overlap can change much with the method, and these results with it.", "Within 0.3 eV of their bottom, the conduction bands have minima at a point near k = (0.04, 0.03, 0.5) (4 valleys). Here k is in the reciprocal axes of the conventional cell. Valleys with a barrier of under 15 meV between them count as one.", "If the real crystal has a gap, even HSE06 may leave it too narrow or closed, since the structure was relaxed without one, which can move the bonds that set it.", "The undoped values hang on the overlap, and the coefficient above all on the assumption that electrons and holes have the same relaxation time. At 300, 600 and 900 K the two sets disagree even in its sign, so the bands alone don't settle it.", "The values without an axis are for grains of all orientations side by side. It can conduct under 5% as well along c as it does at best, so the coefficient there is of little use, and a few carriers of the other sign can set it.", "The highest power factor is sought among the dopings of 10¹⁷ to 10²¹ per cm³ that give the coefficient the carriers' own sign, and leave the Fermi level within 0.5 eV of the overlap. At 300, 600 and 900 K it is still rising at one of those limits. At 300, 600 and 900 K its coefficient is under 100 μV/K in size, so the carriers' own conduction of heat would leave a poor thermoelectric.", "The remaining notes are on the crystal's structure and ground state.", "The ground state's bands, in r²SCAN, touch or overlap only slightly, and that functional can close a real gap."]}, "run_times": {"this_property": ["r²SCAN+SOC single point with band energies, 4 runs (6 atoms, 392 k-points): from 8 s (bands at 107 k-points) to 15 s (bands at 258 k-points) on 16 vCPUs (AMD EPYC), summing to 40 s.", "BoltzTraP2, band interpolation and Boltzmann transport (6 atoms, 6 bands, 590 irreducible k-points): 17 s on 4 vCPUs (AMD EPYC).", "BoltzTraP2, band interpolation and search for valleys (6 atoms, 6 bands, 590 irreducible k-points): 15 s on 4 vCPUs (AMD EPYC).", "Together these used 13 vCPU-minutes."]}}